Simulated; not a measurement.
{"formula": "Fe5Si", "space_group": "Cmmm", "property": "Bader charges", "method": {"name": "r²SCAN, with Bader's analysis of the density", "program": "our DFT code", "known_error": "In our tests on over 100 crystals, our DFT code's and VASP's mean charges of an element differed by 0.01 e in the median, and by about 0.3 e at most, in perchlorates, where our DFT code's match a calculation with all the electrons."}, "notes": ["Sites are numbered by element in the order of the structure's list, and are given only where an element's atoms differ by 0.05 e or more.", "A Bader charge is not an oxidation state: in a salt it's usually smaller, and in an alloy it also counts how the atoms share the space.", "Our own script averages the atoms' charges, and gives any maximum of the density on a bond between two like atoms of a non-metal or metalloid to those atoms.", "Electrons between the atoms, as in an electride, count as an atom's unless the density has a maximum there.", "The remaining notes are on the crystal's structure and ground state.", "r²SCAN puts the magnetic metals Cr, Fe and Co too low in energy beside many of their compounds, so one that has been made can seem unstable, most of all where that element is among its competing phases.", "r²SCAN can give a metal moments that are too large, or that the real one lacks, and can choose the wrong order."], "caution": "The crystal's structure or ground state is in some doubt; see the notes after the results.", "values": {"mean_charges_e": {"Fe": 0.05, "Si": -0.25}, "charges_of_unlike_sites_e": {"Fe1": 0.0, "Fe2": 0.11, "Fe3": 0.02}, "mean_basin_volumes_Å3": {"Fe": 11.2, "Si": 13.2}}, "structure": {"cell": {"a": 3.024, "b": 11.696, "c": 3.921}, "sites": [["Fe", "2a", 0, 0, 0], ["Fe", "4i", 0, 0.3359, 0], ["Fe", "4j", 0, 0.1657, 0.5], ["Si", "2c", 0.5, 0, 0.5]], "relaxed_in": "r²SCAN", "starting_structure": "a calculated one from the Alexandria database"}, "ground_state": {"method": "r²SCAN", "program": "our DFT code", "energy_above_hull_meV_per_atom": 35, "magnetic_order": "ferromagnetic"}, "notes_on_the_results": {"notes": ["The remaining notes are on the crystal's structure and ground state.", "Another structure of this formula, one from Alexandria in space group P-3m1, lies 34 meV per atom below the crystal."]}, "run_times": {"this_property": ["Our DFT code, r²SCAN single point with Bader charges (6 atoms, 1,536 k-points, spin-polarised): 27 s on 16 vCPUs (AMD EPYC)."]}}